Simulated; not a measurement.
{"formula": "MgGeO3", "space_group": "C2/c", "property": "point defect", "of": {"defect": "Fe on Mg's site", "site": ["Mg", "4e", 0, 0.0926, 0.25]}, "method": {"name": "HSE06 supercell at one k-point, with the atoms held where r²SCAN left them after a search in PBEsol, and corrected for its size", "program": "VASP 6.6.1, with our DFT code for the band gap and the permittivities, and pydefect 0.10.1 for the correction", "known_error": "Twelve levels of V to Ni in five semiconductors, none an oxide or halide, lay 0.2 eV too near the valence band on average and up to 0.75."}, "notes": ["Where Fe has a partly filled d or f shell, its levels are less sure, since its structures and spins are r²SCAN's, and a hybrid too can misplace such a shell.", "An electron that might trap itself beside it wasn't sought. Only the nearest neighbours are listed, so longer bonds may be left out.", "The remaining notes are on the crystal's structure and ground state.", "The gap in r²SCAN is typically 20 to 30% too narrow, by our tests."], "caution": "Some of these results are doubtful; see the notes after them.", "structure": {"cell": {"a": 9.604, "b": 8.931, "c": 5.163, "beta": 100.84}, "sites": [["Mg", "4e", 0, 0.0926, 0.25], ["Mg", "4e", 0, 0.7305, 0.25], ["Ge", "8f", 0.1997, 0.4052, 0.29], ["O", "8f", 0.116, 0.0904, 0.6309], ["O", "8f", 0.1172, 0.2566, 0.1182], ["O", "8f", 0.1389, 0.4302, 0.5981]], "relaxed_in": "r²SCAN", "starting_structure": "a measured one from the Crystallography Open Database"}, "values": {"host_band_gap_eV": 4.59, "stable_charges": [1, 0], "transition_levels": [{"charges": "+1/0", "above_valence_band_eV": 2.63, "below_conduction_band_eV": 1.96}]}, "ground_state": {"method": "r²SCAN", "program": "our DFT code", "energy_above_hull_meV_per_atom": 0, "magnetic_order": "none"}, "notes_on_the_results": {"notes": ["Charges from +4 to −2 were calculated, in a supercell of 80 atoms whose images lie 10.0 Å apart. There, at one mean-value k-point, away from Γ, VASP relaxed 34 defect structures with PBEsol, and then, with r²SCAN, the best at each charge that the defect held. A relaxation stops, often at its first step in the second functional, once it is predicted to gain under 4 meV more in the first or 8 meV in the second, and that gain is counted. One that runs out of steps may have up to 50 meV left. The size correction (after Kumagai and Oba) uses a static permittivity of 7.5 to 9.0 by axis. Of two sites it is on the one that is lowest at a charge of 0, by 0.37 eV in PBEsol. Its other charges were started only there, and on another site its levels may differ.", "VASP then ran HSE06 on four of the defect's structures and on the perfect cell, with the atoms held. Those are the states that were stable in r²SCAN or might become so, and the hybrid hasn't tested any other charge. The valence-band top is the perfect cell's highest level, moved by r²SCAN's step from its k-point to the true top, and the gap of 4.6 eV is HSE06's by our DFT code.", "As the Fermi level rises through the gap, the defect's charge goes from +1 to 0. (+1/0) lies 2.63 eV above the valence-band top and 1.96 eV below the conduction-band bottom. No negative state was found to be stable in the gap.", "Counting from the valence-band top, the study from r²SCAN's energies, in the same gap, has (+1/0) at 2.94 eV.", "At a charge of 0, with four unpaired electrons and 94% of the atoms' spin on one Fe, it has 6 O at 2.04 to 2.16 Å, where Mg had 6 O at 2.04 to 2.13 Å. At a charge of +1, with five unpaired electrons and 88% of the atoms' spin on one Fe, it has 6 O at 1.97 to 2.09 Å, where Mg had 6 O at 2.04 to 2.13 Å.", "HSE06 often makes so wide a gap too narrow, by a few tenths of an eV or, in the widest, by over 2 eV, so levels may lie further from one edge or both than is given, and one just inside the true gap may be missed."]}, "run_times": {"this_property": ["Our DFT code, r²SCAN single point (20 atoms, 48 k-points): 9 s on 4 vCPUs (AMD EPYC).", "Our DFT code, HSE06 single point with band energies (20 atoms, 30 k-points, bands at 1 k-point): 48 s on 16 vCPUs (AMD EPYC).", "Our DFT code, r²SCAN single point with band energies (20 atoms, 90 k-points, bands at 4 k-points): 15 s on 4 vCPUs (AMD EPYC).", "Our DFT code, r²SCAN DFPT Γ-point phonons, permittivity and Born charges with their ground state (20 atoms, 48 k-points, further k-points of its own for the field's response): 42 s on 16 vCPUs (AMD EPYC).", "pydefect, finite-size charge corrections, 39 runs: 2 to 4 s each on 4 vCPUs, summing to 89 s.", "Its runs, timed or not, include those on the perfect crystal, and the semilocal search for the defect's structures."]}}